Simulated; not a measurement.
{"formula": "CmTaO4", "space_group": "P2/c", "property": "electric field gradients and quadrupole couplings", "method": {"name": "r²SCAN", "program": "dft", "known_error": "In our tests on 74 crystals, none a known magnet or with a U, 83 quadrupole couplings lay typically 10% from the measured ones, but small ones can be far off, and in four salts with nearly degenerate d orbitals Fe's Mössbauer splittings were mostly 1.6 to 3 times too large."}, "notes": ["The gradients are for atoms at rest. Vzz is the tensor's principal value of largest size. A coupling is the size of eQVzz/h, for the isotope's tabulated quadrupole moment Q (Stone, IAEA, INDC(NDS)-0833, 2021). A site's number counts its element's sites in the structure's order.", "Spin–orbit coupling is left out, which can move the gradients at and beside Cm and Ta. In our tests it moved some heavy elements' by next to nothing, and Bi's in Bi₂Se₃ by over half.", "The gradients are those of the magnetic state, whose order, uneven filling of the orbitals or slight distortion can give a site a gradient or an asymmetry that the structure's symmetry forbids. Where it makes a site's atoms differ, the largest is given. An NQR line leaves out the hyperfine field of that order, which would split it.", "The remaining notes are on the crystal's structure and ground state.", "Nearly all the compounds of Cm from which the hull is built are copies of like elements' compounds, so a missing competing phase is likelier than usual.", "In a wide-gap oxide of Ti, V, Nb, Ta, Mo or W, the gap in r²SCAN is typically 0 to 15% below the measured edge of absorption, by our tests.", "With spin–orbit coupling a gap in r²SCAN is usually too narrow, so it needn't be nearer the real one than the gap without.", "r²SCAN can choose the wrong magnetic order, or give one to a crystal that really has none."], "caution": "Some of these results are doubtful; see the notes after them.", "values": {"sites": {"Cm": {"Vzz_1e21_V_per_m2": null}, "Ta": {"Vzz_1e21_V_per_m2": -27.8, "asymmetry": 0.26, "isotope": "181Ta", "quadrupole_coupling_size_MHz": 2134, "highest_NQR_line_MHz": 454}, "O1": {"Vzz_1e21_V_per_m2": -1.21, "asymmetry": 0.68, "Vzz_axis": "at 70° to its shortest bond (to Ta)", "isotope": "17O", "quadrupole_coupling_size_MHz": 0.747, "highest_NQR_line_MHz": 0.209}, "O2": {"Vzz_1e21_V_per_m2": -1.82, "asymmetry": 0.94, "Vzz_axis": "at 77° to its shortest bond (to Ta)", "isotope": "17O", "quadrupole_coupling_size_MHz": 1.12, "highest_NQR_line_MHz": 0.3}}}, "structure": {"cell": {"a": 5.229, "b": 5.59, "c": 5.41, "beta": 96.72}, "sites": [["Cm", "2e", 0, 0.2341, 0.25], ["Ta", "2f", 0.5, 0.6875, 0.25], ["O", "4g", 0.2557, 0.0927, 0.6097], ["O", "4g", 0.2751, 0.4367, 0.993]], "relaxed_in": "r²SCAN", "starting_structure": "a guess, made by putting other elements into another crystal's structure, with its cell estimated from like compounds, by learned potentials and a fit to DFT's volumes"}, "ground_state": {"method": "r²SCAN", "program": "dft", "energy_above_hull_meV_per_atom": 0, "magnetic_order": "antiferromagnetic"}, "notes_on_the_results": {"notes": ["In 10²¹ V/m², Vzz comes out as −17.8 (asymmetry 0.11) at Cm. That isn't given as a value, since the f shell may be partly filled, and this calculation can't be relied on for which of its orbitals are filled.", "By Löwdin's projections, O1's p orbital along the axis of Vzz holds 1.66 electrons, and the two across it 1.62 each on average; O2's p orbital along the axis of Vzz holds 1.68 electrons, and the two across it 1.65 each on average. These counts move charge from anions to cations, so they compare only between sites with like neighbours, and to about 0.03 electron. In our tests an imbalance of under 0.2 electron followed the gradient poorly.", "Where the asymmetry is near 1, Vzz's sign and axis say little."]}, "run_times": {"this_property": ["r²SCAN single point with electric field gradients (12 atoms, 240 k-points, spin-polarised): 43 s on 16 vCPUs (Intel Xeon).", "r²SCAN single point (12 atoms, 240 k-points, spin-polarised): 57 s on 16 vCPUs (Intel Xeon).", "Together these used 27 vCPU-minutes."]}}